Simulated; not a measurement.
{"formula": "LaSb3Te6", "space_group": "P2_1/m", "property": "point defect", "of": {"defect": "Pm on La's site"}, "method": {"name": "r²SCAN+rVV10 supercell at one k-point, searched from several starting structures in PBEsol, corrected for its size, and set against HSE06's band edges, with the 4f electrons of Pm held in the core, as many as Pm³⁺ has", "program": "VASP 6.6.1, with our DFT code for the band edges and the permittivity, and pydefect 0.10.1 for the correction", "known_error": "This sort of defect wasn't checked systematically, but donors' levels deeper than 0.1 eV were 0.4 eV from measured ones on average, and anion vacancies' 0.6 eV; any level at which the 4f shell of Pm gains or loses an electron is missing, and so is any charge that needs one; formation energies were 0.5 eV off for Schottky and Frenkel pairs, nearly all in halides, and a like calculation of neutral oxygen vacancies was 0.8 eV off."}, "notes": ["Charges from +2 to −2 were calculated, in a supercell of 60 atoms whose images lie 12.9 Å apart. There, at one mean-value k-point, away from Γ, VASP relaxed 15 defect structures with PBEsol, and then, with r²SCAN+rVV10, the best at each charge that the defect held. A relaxation stops, often at its first step in the second functional, once it is predicted to gain under 4 meV more in the first or 8 meV in the second, and that gain is counted. One that runs out of steps may have up to 50 meV left. The size correction (after Kumagai and Oba) uses a static permittivity of 23 to 55 by axis.", "The 4f electrons of Pm are held in the core, so any band edge, level or trapping that they would bring is left out.", "An electron that might trap itself beside it wasn't sought. Only the nearest neighbours are listed, so longer bonds may be left out.", "The remaining notes are on the crystal's structure and ground state.", "Without spin–orbit coupling, a narrow gap in r²SCAN+rVV10 of a compound of Sb, Te, Hg or Tl can be too wide as well as too narrow.", "With spin–orbit coupling a gap in r²SCAN+rVV10 is usually too narrow, so it needn't be nearer the real one than the gap without."], "caution": "Some of these results are doubtful; see the notes after them.", "values": {"host_band_gap_eV": 0.83, "stable_charges": [0], "transition_levels": [], "formation_energy_with_fermi_level_at_valence_band_top_eV": {"0": -0.08}, "formation_energy_with_fermi_level_in_mid_gap_eV": -0.08, "growth_for_these_energies": {"favours_the_defect": "most", "chemical_potentials_from_elements_at_0_K_eV": {"Pm": -4.04, "La": -4.52}, "in_equilibrium_with": ["the phases into which the crystal would decompose, in its place", "solid LaTe₂ from the Materials Project", "solid Sb₈Te₉", "solid Sb₂Te₃ from the Materials Project", "solid Pm₂Te₅ (structure by analogy)"]}}, "structure": {"cell": {"a": 13.04, "b": 4.298, "c": 13.028, "beta": 109.71}, "sites": [["La", "2e", 0.1941, 0.25, 0.0425], ["Sb", "2e", 0.3466, 0.25, 0.4537], ["Sb", "2e", 0.6073, 0.25, 0.1432], ["Sb", "2e", 0.9508, 0.25, 0.6917], ["Te", "2e", 0.1286, 0.25, 0.476], ["Te", "2e", 0.2346, 0.25, 0.798], ["Te", "2e", 0.5659, 0.25, 0.3867], ["Te", "2e", 0.6013, 0.25, 0.9208], ["Te", "2e", 0.756, 0.25, 0.7456], ["Te", "2e", 0.9743, 0.25, 0.1141]], "relaxed_in": "r²SCAN+rVV10", "starting_structure": "a guess, made by putting other elements into a known structure and scaling its cell"}, "ground_state": {"method": "r²SCAN+rVV10", "program": "our DFT code", "energy_above_hull_meV_per_atom": 33, "magnetic_order": "none"}, "notes_on_the_results": {"notes": ["Aligned by the mean electrostatic potential, HSE06's valence-band top lies 0.13 eV below r²SCAN+rVV10's, and its conduction-band bottom 0.11 eV above r²SCAN+rVV10's, whose gap is 0.59 eV with the supercell's settings. These values leave out spin–orbit coupling, which narrows the ground state's gap by 0.18 eV. Unless it is said below, a deep level stays put while those edges move, so its depth changes by that edge's shift.", "The defect is neutral at every Fermi level, with no level in the gap.", "At a charge of 0, it has 8 Te at 3.22 to 3.34 Å, where La had 8 Te at 3.25 to 3.40 Å.", "These energies put the crystal 33 meV per atom above its competing phases of other formulas, so it is taken as level with them, which narrows the chemical potentials' range or fixes them.", "When neutral it costs about nothing, so it mixes freely with the host.", "The remaining notes are on the crystal's structure and ground state.", "The ground state's band edges weren't searched for again with spin–orbit coupling, so its gap with that may be too wide."]}, "run_times": {"this_property": ["Our DFT code, r²SCAN single point (20 atoms, 18 k-points): 24 s on 4 vCPUs (AMD EPYC).", "Our DFT code, r²SCAN single point (20 atoms, 56 k-points): 14 s on 16 vCPUs (AMD EPYC).", "Our DFT code, r²SCAN single point with band energies, 5 runs (20 atoms): from 13 s (36 k-points, bands at 4 k-points) to 44 s (40 k-points, bands at 86 k-points) on 16 vCPUs, summing to 2.1 min.", "Our DFT code, HSE06 single point with band energies (20 atoms, 18 k-points, bands at 3 k-points): 3.8 min on 32 vCPUs (Intel Xeon).", "Our DFT code, r²SCAN DFPT Γ-point phonons, permittivity and Born charges with their ground state (20 atoms, 56 k-points, 312-point k-mesh for the density and further k-points of its own for the field's response): 5.5 min on 32 vCPUs (AMD EPYC).", "pydefect, finite-size charge corrections, 12 runs: 2 to 3 s each on 4 vCPUs (AMD EPYC), summing to 32 s.", "Its runs, timed or not, include those on the perfect crystal, and any on an element, but not those behind its hull of competing phases."]}}